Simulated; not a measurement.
{"formula": "LaTa3O9", "space_group": "Pnma", "property": "Seebeck coefficient against doping and temperature", "of": {"carriers": "electrons"}, "method": {"name": "Boltzmann equation at a constant relaxation time, on r²SCAN's bands with spin–orbit coupling", "program": "The DFT code and BoltzTraP2 26.3.1", "known_error": "In our only tests with gaps over 1 eV in r²SCAN, on three oxides and TiCoSb, whose gaps reach 2.2 eV, it fell short of all 14 measured coefficients, typically by a third. Our checks add no k-points between the lines that a note describes, so a value can occasionally be off by several times what they show, above all where many bands cross near an edge, as in a supercell."}, "notes": ["Each mass is that of one parabolic band with as many electrons and the same conductivity or Seebeck coefficient.", "While one sign of carrier conducts, the coefficient depends on how the relaxation time changes with energy, and not on its length. The second set of values has scattering in proportion to the density of states, which in doped crystals missed measurements by more, nearly always falling short, and sometimes had the wrong sign.", "The highest power factor is sought among the dopings of 10¹⁷ to 10²¹ per cm³ that give the coefficient the carriers' own sign, and leave the Fermi level within 0.5 eV of the gap.", "Doping only moves the Fermi level in the static crystal's bands, which is crude at 10²¹ per cm³. Phonon drag and polarons are left out, and whether the crystal can be so doped or so heated isn't calculated.", "The remaining notes are on the crystal's structure and ground state.", "In a wide-gap oxide of Ti, V, Nb, Ta, Mo or W, the gap in r²SCAN is typically 0 to 15% below the measured edge of absorption, by our tests."], "caution": "Some of these results are doubtful; see the notes after them.", "structure": {"cell": {"a": 6.589, "b": 7.685, "c": 12.528}, "sites": [["La", "4c", 0.0486, 0.25, 0.5231], ["Ta", "4a", 0, 0, 0], ["Ta", "8d", 0.2188, 0.0022, 0.2836], ["O", "4c", 0.1918, 0.25, 0.3186], ["O", "4c", 0.2938, 0.25, 0.7959], ["O", "4c", 0.4364, 0.25, 0.5204], ["O", "8d", 0.0271, 0.0327, 0.1565], ["O", "8d", 0.0899, 0.017, 0.6657], ["O", "8d", 0.2165, 0.5278, 0.4568]], "relaxed_in": "r²SCAN", "starting_structure": "a measured one from the Crystallography Open Database"}, "values": {"net_doping_per_cm3": [1e+18, 1e+19, 1e+20, 1e+21], "seebeck_coefficient_microvolt_per_K": {"300 K": [-677, -479, -280, -82], "600 K": [-725, -527, -328, -127], "900 K": [-755, -556, -358, -158]}, "seebeck_coefficient_with_scattering_by_density_of_states_microvolt_per_K": {"300 K": [-689, -490, -294, -107], "600 K": [-739, -540, -341, -132], "900 K": [-756, -558, -359, -151]}, "seebeck_coefficient_by_axis_microvolt_per_K": {"a": {"300 K": [-642, -443, -241, -20], "600 K": [-725, -527, -331, -191], "900 K": [-821, -623, -428, -256]}, "b": {"300 K": [-680, -482, -283, -84], "600 K": [-726, -528, -329, -126], "900 K": [-754, -556, -357, -156]}, "c": {"300 K": [-606, -407, -205, 25], "600 K": [-655, -456, -258, -85], "900 K": [-716, -518, -322, -161]}}, "conductivity_over_relaxation_time_1e18_per_ohm_m_s": {"300 K": [0.021, 0.21, 2.1, 20], "600 K": [0.02, 0.2, 2.0, 19], "900 K": [0.019, 0.19, 1.9, 18]}, "conductivity_over_relaxation_time_by_axis_1e18_per_ohm_m_s": {"a": {"300 K": [0.0012, 0.012, 0.12, 0.63], "600 K": [0.00089, 0.0089, 0.087, 0.75], "900 K": [0.001, 0.01, 0.1, 1.1]}, "b": {"300 K": [0.059, 0.59, 5.9, 58], "600 K": [0.057, 0.57, 5.7, 56], "900 K": [0.055, 0.55, 5.5, 53]}, "c": {"300 K": [0.0018, 0.018, 0.17, 0.56], "600 K": [0.00095, 0.0094, 0.089, 0.49], "900 K": [0.0007, 0.007, 0.067, 0.51]}}, "fermi_level_above_the_conduction_band_bottom_eV": {"300 K": [-0.15, -0.09, -0.03, 0.07], "600 K": [-0.34, -0.22, -0.09, 0.06], "900 K": [-0.54, -0.36, -0.17, 0.04]}, "conductivity_mass_in_electron_masses": {"300 K": [1.4, 1.4, 1.4, 1.4], "600 K": [1.4, 1.4, 1.4, 1.5], "900 K": [1.5, 1.5, 1.5, 1.5]}, "seebeck_mass_in_electron_masses": {"300 K": [4.1, 4.1, 4.0, 2.9], "600 K": [3.0, 3.0, 3.0, 2.4], "900 K": [2.5, 2.5, 2.5, 2.2]}, "highest_power_factor_over_relaxation_time_1e10_W_per_m_K2_s": {"300 K": 21, "600 K": 34, "900 K": 46}, "doping_at_that_power_factor_per_cm3": {"300 K": 3e+20, "600 K": 5e+20, "900 K": 8e+20}, "seebeck_coefficient_at_that_power_factor_microvolt_per_K": {"300 K": -177, "600 K": -181, "900 K": -178}, "gap_of_these_bands_eV": 3.27}, "ground_state": {"method": "r²SCAN", "program": "dft", "energy_above_hull_meV_per_atom": 0, "magnetic_order": "none"}, "notes_on_the_results": {"notes": ["The bands have a gap of 3.27 eV, against a gap of 3.30 eV without spin–orbit coupling. r²SCAN puts empty f bands too low and filled ones too high, so these results would be unreliable if the narrow f bands of La lay near a band edge, which this calculation doesn't tell.", "The sums count the calculated bands' states within 1.2 eV of the band edges, with BoltzTraP2's limit on the Fermi function's argument (fd._FD_XMAX) set to 60. For the second set, our script finds the mean squared velocity at each energy in bins of 0.005 meV, on up to eight randomly shifted k-meshes.", "BoltzTraP2 interpolated the bands from 322 k-points that symmetry leaves distinct, and misses further points near the edges by about 1 meV. The crystal's lattice planes lie up to 12.5 Å apart, so each k-point near a band edge was put on a line of 12 across the zone, at right angles to those planes. As a check, the sums were repeated with lines of half as many, and with a Fourier series that is smoother from one line to the next, each time with other random shifts. That changes the given tables of Seebeck coefficients and conductivities by 1% or less, with a coefficient's size taken as at least 86 μV/K and at most 500.", "The values without an axis are for grains of all orientations side by side. It can conduct under 5% as well along a and along c as it does at best, so the coefficient there is of little use."]}, "run_times": {"this_property": ["r²SCAN+SOC single point with band energies, 4 runs (52 atoms, 18 k-points): from 68 s (bands at 20 k-points) to 3.6 min (bands at 93 k-points) on 16 vCPUs (AMD EPYC), summing to 11 min.", "r²SCAN+SOC single point with band energies, 2 runs (52 atoms, 18 k-points, bands at 50 k-points): 2.6 to 3.3 min each on 16 vCPUs (Intel Xeon).", "BoltzTraP2, band interpolation and Boltzmann transport, 3 runs (52 atoms, 35 bands): from 15 s (271 irreducible k-points) to 21 s (322 irreducible k-points) on 4 vCPUs (AMD EPYC), summing to 53 s.", "Together these used 4.6 vCPU-hours."]}}